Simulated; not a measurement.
{"formula": "HfTiO4", "space_group": "I4_1/a", "property": "point defect", "of": {"defect": "Hf vacancy"}, "method": {"name": "r²SCAN supercell at one k-point, searched from several starting structures in PBEsol, relaxed in VASP, given its energies by single points in our DFT code, corrected for its size, and set against HSE06's band edges", "program": "VASP 6.6.1 for the supercells' structures, with our DFT code for their energies, our DFT code for the band edges and the permittivity, and pydefect 0.10.1 for the correction", "known_error": "This sort of defect wasn't checked systematically, but donors' levels deeper than 0.1 eV were 0.4 eV from measured ones on average, and anion vacancies' 0.6 eV; formation energies were 0.5 eV off for Schottky and Frenkel pairs, nearly all in halides, and a like calculation of neutral oxygen vacancies was 0.8 eV off. All those tests but the oxygen vacancies' had VASP's energies for the supercells, and not our DFT code's. The cells weren't relaxed again in our DFT code, which would usually change the energies only slightly. A capture's relaxation and emission peak are more sensitive to that."}, "notes": ["Charges from +4 to −4 were calculated, in a supercell of 96 atoms whose images lie 9.9 Å apart. There, at one mean-value k-point, away from Γ, VASP relaxed 69 defect structures with PBEsol, and then, with r²SCAN, the best at each charge that the defect held. A relaxation stops, often at its first step in the second functional, once it is predicted to gain under 4 meV more in the first or 8 meV in the second, and that gain is counted. One that runs out of steps may have up to 50 meV left. The size correction (after Kumagai and Oba) uses a static permittivity of 16 to 34 by axis.", "The remaining notes are on the crystal's structure and ground state.", "In a wide-gap oxide of Ti, V, Nb, Ta, Mo or W, the gap in r²SCAN is typically 0 to 15% below the measured edge of absorption, by our tests."], "caution": "Some of these results are doubtful; see the notes after them.", "values": {"host_band_gap_eV": 4.97, "stable_charges": null, "transition_levels": [{"charges": "+4/+3", "above_valence_band_eV": 0.9, "below_conduction_band_eV": 4.07}, {"charges": "+3/+2", "above_valence_band_eV": null, "below_conduction_band_eV": null}, {"charges": "+2/+1", "above_valence_band_eV": null, "below_conduction_band_eV": null}, {"charges": "+1/-4", "above_valence_band_eV": 1.51, "below_conduction_band_eV": 3.45}], "formation_energy_with_fermi_level_at_valence_band_top_eV": {"+4": 1.69, "+3": 2.59, "+2": null, "+1": 5.07, "0": 6.64, "-1": 8.3, "-2": 9.77, "-3": 11.35, "-4": 12.63}, "formation_energy_with_fermi_level_in_mid_gap_eV": 2.7, "growth_for_these_energies": {"favours_the_defect": "most", "chemical_potentials_from_elements_at_0_K_eV": {"Hf": -9.21}, "in_equilibrium_with": ["the phases into which the crystal would decompose, in its place", "O₂ gas at 1000 K and 1 bar", "solid HfO₂ from the Materials Project"]}, "opposite_growth": {"chemical_potentials_from_elements_at_0_K_eV": {"Hf": -3.4}, "in_equilibrium_with": ["the phases into which the crystal would decompose, in its place", "solid HfO₂ from the Materials Project", "solid TiO₂ from the Materials Project", "solid Ti₅O₉"], "adds_to_formation_energy_eV": 5.8}, "unpaired_electrons": {"+4": 0, "+3": 1, "+2": 0, "+1": 1, "-4": 0}, "capture_of_a_carrier": {"charge_before": 1, "captures": "electron", "zero_phonon_line_eV": 3.4, "relaxation_energy_eV": 1.24, "mean_phonon_energy_meV": null, "huang_rhys_factor": null, "classical_barrier_to_nonradiative_capture_eV": null, "emission_peak_if_radiative_eV": 2.16, "emission_width_at_300_K_eV": 0.76}}, "structure": {"origin_choice": 2, "cell": {"a": 4.944, "c": 10.421}, "sites": [["Hf", "4a", 0, 0.25, 0.125], ["Ti", "4b", 0, 0.25, 0.625], ["O", "16f", 0.1862, 0.0172, 0.2885]], "relaxed_in": "r²SCAN", "starting_structure": "a calculated one from the Alexandria database"}, "ground_state": {"method": "r²SCAN", "program": "our DFT code", "energy_above_hull_meV_per_atom": 19, "magnetic_order": "none"}, "notes_on_the_results": {"notes": ["Aligned by the mean electrostatic potential, HSE06's valence-band top lies 0.67 eV below r²SCAN's, and its conduction-band bottom 0.64 eV above r²SCAN's, whose gap is 3.66 eV with the supercell's settings. These values leave out spin–orbit coupling, which hardly changes the ground state's gap. Unless it is said below, a deep level stays put while those edges move, so its depth changes by that edge's shift.", "The formation energies and levels are from single points in our DFT code with r²SCAN, at the same k-point, on the structures that VASP relaxed: the perfect cell's and the defect's at charges of +4, +3, +2, +1, 0, −1, −2, −3 and −4, and also as the trapped hole distorts it. The elements' energies are our DFT code's too, as the chemical potentials are. The structures, the spins, the orbitals that decide which states count and the relaxation that follows a capture are VASP's. So are r²SCAN's own gap and band edges above, and the energy by which the perfect crystal traps a carrier, which therefore compares only roughly with the energies here.", "The level (+1/−4) takes more than one electron at once (negative U), and there the charge 0 lies 0.05 eV higher, −1 lies 0.20 eV higher, −2 lies 0.16 eV higher and −3 lies 0.23 eV higher.", "At a charge of −4, its 8 nearest O (at first 2.13 to 2.25 Å away) move about 0.25 Å outwards. At a charge of +1, with one unpaired electron and 72% of the atoms' spin on two O, one O atom nearby moves 2.1 Å, into the empty site, and then has 2 O at 1.32 to 1.41 Å. At a charge of +3, with one unpaired electron and 69% of the atoms' spin on two O, one O atom nearby moves 2.1 Å, into the empty site, and then has 2 O at 1.34 to 1.40 Å, while one other O atom moves 1.2 Å away from the site, and 5 atoms have between them formed 3 O–O bonds of 1.34 to 1.48 Å. At a charge of +4, its 8 nearest O (at first 2.13 to 2.25 Å away) move by 0.3 to 0.8 Å outwards, and 8 atoms have between them formed 4 O–O bonds of 1.49 Å.", "At a charge of 0 it or the atoms near it can rearrange, but the best such structure that was found misses being stable by 0.05 eV where it comes nearest: one O atom nearby moves 1.1 Å, and then has 1 O at 1.47 Å, while 2 other O atoms move 0.6 to 1.0 Å away from the site, and 4 atoms have between them formed 2 O–O bonds of 1.48 Å.", "These energies put the crystal 19 meV per atom above its competing phases of other formulas, which is within the functional's error, so it is taken as level with them, which narrows the chemical potentials' range or fixes them.", "At a charge of +1 the defect can capture an electron from the conduction-band bottom, which frees 3.40 eV. The atoms then move, and give 1.24 eV to phonons, so the emission peaks at 2.16 eV. Of that relaxation, 0.28 eV is the correction for the cell's size, mostly for the ions' polarisation beyond it. The motion and its forces are only those within the cell. By the forces that set off that motion, the phonons' mean energy is 75 meV, and so the Huang–Rhys factor is 17. That makes the band 0.72 eV wide at half its height in the cold, and 0.76 eV at 300 K. The two states' parabolas cross 0.94 eV up, which is the classical barrier to capture without light. Any error in HSE06's gap passes into these energies. This capture is at the level (+1/0), 1.57 eV above the valence-band top and 3.40 eV below the conduction-band bottom. That isn't among the levels above, since the state at a charge of 0 misses being stable by 0.05 eV where it comes nearest. In that state, one O atom nearby moves 1.1 Å, and then has 1 O at 1.47 Å, while 2 other O atoms move 0.6 to 1.0 Å away from the site, and 4 atoms have between them formed 2 O–O bonds of 1.48 Å. The atoms' path between the two charges isn't known, so the phonons' energy, the Huang–Rhys factor and the barrier can't be trusted. The electron is taken from its band's edge, though by this method it first traps itself in this crystal, by 0.65 eV, which would lower the zero-phonon line by as much. In our tests in GaN, this method's emission peaks were 0.15 to 0.9 eV too low.", "At a charge of +4, +2, +1 and 0 at least one starting structure didn't settle, or rearranged the whole cell, and is left out. At a charge of −2 or above, the vacancy's holes can bond the anions around it in many ways. So further starting structures brought those anions together, or moved one towards the empty site. The most promising new structures, if any, were also relaxed in r²SCAN, and count where it finds them clearly lower. A still lower one isn't ruled out.", "The closed shell at a charge of +2 came out unstable beside a stable open one, from whose structure it wasn't started. So a lower form or spin of it may have been missed, and its energy and levels aren't settled.", "These numbers aren't settled, and are only for information. The charges that came out stable are +4, +3, +1 and −4. With the Fermi level at the valence-band top, the formation energy came out at 4.05 eV at a charge of +2. Counted from the valence-band top, the runs put the level (+3/+1) at 1.24 eV.", "O₂ is taken as no richer than at 1000 K and 1 bar, and all else is at 0 K. With the Fermi level less than 1.81 eV below the conduction-band bottom its energy is below zero, so it would form until it had pushed the Fermi level back.", "The size correction reaches 1.7 eV, so the energy at a charge of −4 is less sure. Its structure at a charge of +2 isn't described here, and may differ by bonds that are broken or made. Only the nearest neighbours are listed, so longer bonds may be left out. In such a compound of Ti, HSE06's gap may be too wide as well as too narrow, and the levels' depths err with it. The edges' error also passes into the formation energies of charged states, and of those with a shallow or localised carrier."]}, "run_times": {"this_property": ["Our DFT code, r²SCAN single point (12 atoms, 75 k-points): 7 s on 4 vCPUs (Intel Xeon).", "Our DFT code, HSE06 single point with band energies (12 atoms, 4×4×4 k-mesh, bands at 3 k-points): 39 s on 16 vCPUs (AMD EPYC).", "Our DFT code, r²SCAN single point with band energies (12 atoms, 147 k-points, bands at 4 k-points): 9 s on 4 vCPUs (AMD EPYC).", "Our DFT code, r²SCAN DFPT Γ-point phonons, permittivity and Born charges with their ground state (12 atoms, 75 k-points, further k-points of its own for the field's response): 19 s on 16 vCPUs (AMD EPYC).", "pydefect, finite-size charge corrections, 79 runs: 2 to 6 s each on 4 vCPUs (AMD EPYC), summing to 4.0 min.", "Our DFT code, r²SCAN single point, 11 runs (1 k-point): from 64 s (95 atoms, charged cell) to 4.8 min (95 atoms, spin-polarised, charged cell) on 4 vCPUs (Intel Xeon), summing to 26 min.", "Our DFT code, r²SCAN single point with band energies (12 atoms, 147 k-points, bands at 18 k-points): 8 s on 4 vCPUs (Intel Xeon).", "Its runs, timed or not, include those on the perfect crystal, and any on an element, but not those behind its hull of competing phases."]}}